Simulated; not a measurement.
{"series": "the reactions of one O vacancy (at O73, a vacancy of O) in a stack of amorphous Al₂O₃ on amorphous InGaZnO₄, by the reagent", "what_changes": "the reagent", "about": "These values are gathered from the members' own records, and the series may have further members that aren't given here. A pair of members is compared in the methods that have both. The methods disagree on it if two put it in opposite orders, each by more than any stated margin, and it's otherwise too close to tell if one is within that margin. Signs are counted likewise. A percentage is null where the mean size is within the margin. Agreement between methods doesn't show that they're right.", "quantities": [{"quantity": "the barrier from the start, in eV", "methods_and_checks": ["Plane-wave PAW DFT, with waves that fade out about a cutoff of 510 eV and end at 561, the one k-point (¼, ¼, ¼) and 0.01 eV of Gaussian smearing. A learned potential proposed each route, and r²SCAN and HSE06 each relaxed its ends and its elastic band, unless a member's note says otherwise. The other hybrids are single points on HSE06's path, and the other functionals on r²SCAN's. Each member has its own lowest route, so the partner atoms can differ, as well as what the series changes. A route has a start and an end. Each is this route's own local minimum, with the reactants or the products side by side, and their lowest form can lie well under it. Against 10 measured activation energies of H₂'s reaction with dangling bonds and of the H's loss, with zero-point terms, HSE06 was 0.35 eV off on average (16% of their size). That missed our marks, but beat predicting no change between like cases. The others' mean misses were: HISS 0.36 eV (17%), r²SCAN 0.39 eV (18%). At the Si and Ge of a channel, its barriers counted from H₂ in the gas were on average 0.33 eV too low (21%), and its energies to free an H atom 0.48 eV too high (18%). Some of the measured barriers count from H₂ dissolved in the oxide, which could move that first error by 0.1 eV (6%) either way. Those are all in Si, SiGe, SiC or SiO₂, and no other material's, passivant's or step's energy was checked."], "members": [{"member": "H that leaves", "note": "The step is H in the O vacancy → the vacancy + H on a nearby anion, in a cell of charge +1. In HSE06 and r²SCAN the program warned that an end may lie above its minimum, which would make the barrier from it too low. The two paths differ in whether O82–Al149 and O82–Al176 change, so some of the functionals' spread may come from that.", "HSE06": 2.69, "HISS": 2.93, "r²SCAN": 2.79}, {"member": "a proton that strips its H", "note": "The step is H in the O vacancy + H on a nearby anion → the vacancy + H₂, in a cell of charge +2. In HSE06 and r²SCAN an atom over 5 Å away moves by over 0.4 Å between the ends, so the energies may include a change in the stack itself. In r²SCAN the program warned that an end may lie above its minimum, which would make the barrier from it too low. In r²SCAN another route's start, with the reactants placed otherwise, lies 0.40 eV under this one's, so the barrier from there is that much higher. The two paths differ in whether In22–O65, In39–O72 and In21–O72 change, so some of the functionals' spread may come from that.", "HSE06": 0.3, "HISS": 0.39, "r²SCAN": 0.21}], "agreement": {"margin": 0.05, "all methods": {"on_each_member's_sign": {"agree": 2, "disagree": 0}, "on_each_pair's_order": {"agree": 1, "disagree": 0}}, "HISS against HSE06": {"on_each_member's_sign": {"agree": 2, "disagree": 0}, "on_each_pair's_order": {"agree": 1, "disagree": 0}, "mean_difference": 0.165, "mean_absolute_difference_as_percent_of_the_mean_size": 11.0, "mean_absolute_difference_in_changes_between_members_as_percent_of_their_mean_size": 6.3}, "r²SCAN against HSE06": {"on_each_member's_sign": {"agree": 2, "disagree": 0}, "on_each_pair's_order": {"agree": 1, "disagree": 0}, "mean_difference": 0.005, "mean_absolute_difference_as_percent_of_the_mean_size": 6.4, "mean_absolute_difference_in_changes_between_members_as_percent_of_their_mean_size": 7.9}}}, {"quantity": "the reverse barrier, in eV", "methods_and_checks": ["Plane-wave PAW DFT, with waves that fade out about a cutoff of 510 eV and end at 561, the one k-point (¼, ¼, ¼) and 0.01 eV of Gaussian smearing. A learned potential proposed each route, and r²SCAN and HSE06 each relaxed its ends and its elastic band, unless a member's note says otherwise. The other hybrids are single points on HSE06's path, and the other functionals on r²SCAN's. Each member has its own lowest route, so the partner atoms can differ, as well as what the series changes. A route has a start and an end. Each is this route's own local minimum, with the reactants or the products side by side, and their lowest form can lie well under it. Against 10 measured activation energies of H₂'s reaction with dangling bonds and of the H's loss, with zero-point terms, HSE06 was 0.35 eV off on average (16% of their size). That missed our marks, but beat predicting no change between like cases. The others' mean misses were: HISS 0.36 eV (17%), r²SCAN 0.39 eV (18%). At the Si and Ge of a channel, its barriers counted from H₂ in the gas were on average 0.33 eV too low (21%), and its energies to free an H atom 0.48 eV too high (18%). Some of the measured barriers count from H₂ dissolved in the oxide, which could move that first error by 0.1 eV (6%) either way. Those are all in Si, SiGe, SiC or SiO₂, and no other material's, passivant's or step's energy was checked."], "members": [{"member": "H that leaves", "note": "The step is H in the O vacancy → the vacancy + H on a nearby anion, in a cell of charge +1. In HSE06 and r²SCAN the program warned that an end may lie above its minimum, which would make the barrier from it too low. The two paths differ in whether O82–Al149 and O82–Al176 change, so some of the functionals' spread may come from that.", "HSE06": 0.58, "HISS": 0.63, "r²SCAN": 0.49}, {"member": "a proton that strips its H", "note": "The step is H in the O vacancy + H on a nearby anion → the vacancy + H₂, in a cell of charge +2. In HSE06 and r²SCAN an atom over 5 Å away moves by over 0.4 Å between the ends, so the energies may include a change in the stack itself. In r²SCAN the program warned that an end may lie above its minimum, which would make the barrier from it too low. In r²SCAN another route's start, with the reactants placed otherwise, lies 0.40 eV under this one's, so the barrier from there is that much higher. The two paths differ in whether In22–O65, In39–O72 and In21–O72 change, so some of the functionals' spread may come from that.", "HSE06": 0.75, "HISS": 0.84, "r²SCAN": 0.75}], "agreement": {"margin": 0.05, "all methods": {"on_each_member's_sign": {"agree": 2, "disagree": 0}, "on_each_pair's_order": {"agree": 1, "disagree": 0}}, "HISS against HSE06": {"on_each_member's_sign": {"agree": 2, "disagree": 0}, "on_each_pair's_order": {"agree": 1, "disagree": 0}, "mean_difference": 0.07, "mean_absolute_difference_as_percent_of_the_mean_size": 10.5, "mean_absolute_difference_in_changes_between_members_as_percent_of_their_mean_size": 23.5}, "r²SCAN against HSE06": {"on_each_member's_sign": {"agree": 2, "disagree": 0}, "on_each_pair's_order": {"agree": 1, "disagree": 0}, "mean_difference": -0.045, "mean_absolute_difference_as_percent_of_the_mean_size": 6.8, "mean_absolute_difference_in_changes_between_members_as_percent_of_their_mean_size": 52.9}}}, {"quantity": "the reaction energy, in eV", "methods_and_checks": ["Plane-wave PAW DFT, with waves that fade out about a cutoff of 510 eV and end at 561, the one k-point (¼, ¼, ¼) and 0.01 eV of Gaussian smearing. A learned potential proposed each route, and r²SCAN and HSE06 each relaxed its ends and its elastic band, unless a member's note says otherwise. The other hybrids are single points on HSE06's path, and the other functionals on r²SCAN's. Each member has its own lowest route, so the partner atoms can differ, as well as what the series changes. A route has a start and an end. Each is this route's own local minimum, with the reactants or the products side by side, and their lowest form can lie well under it. Against 10 measured activation energies of H₂'s reaction with dangling bonds and of the H's loss, with zero-point terms, HSE06 was 0.35 eV off on average (16% of their size). That missed our marks, but beat predicting no change between like cases. The others' mean misses were: HISS 0.36 eV (17%), r²SCAN 0.39 eV (18%). At the Si and Ge of a channel, its barriers counted from H₂ in the gas were on average 0.33 eV too low (21%), and its energies to free an H atom 0.48 eV too high (18%). Some of the measured barriers count from H₂ dissolved in the oxide, which could move that first error by 0.1 eV (6%) either way. Those are all in Si, SiGe, SiC or SiO₂, and no other material's, passivant's or step's energy was checked."], "members": [{"member": "H that leaves", "note": "The step is H in the O vacancy → the vacancy + H on a nearby anion, in a cell of charge +1. In HSE06 and r²SCAN the program warned that an end may lie above its minimum, which would make the barrier from it too low. The two paths differ in whether O82–Al149 and O82–Al176 change, so some of the functionals' spread may come from that.", "HSE06": 2.11, "HISS": 2.3, "r²SCAN": 2.3}, {"member": "a proton that strips its H", "note": "The step is H in the O vacancy + H on a nearby anion → the vacancy + H₂, in a cell of charge +2. In HSE06 and r²SCAN an atom over 5 Å away moves by over 0.4 Å between the ends, so the energies may include a change in the stack itself. In r²SCAN the program warned that an end may lie above its minimum, which would make the barrier from it too low. In r²SCAN another route's start, with the reactants placed otherwise, lies 0.40 eV under this one's, so the barrier from there is that much higher. The two paths differ in whether In22–O65, In39–O72 and In21–O72 change, so some of the functionals' spread may come from that.", "HSE06": -0.45, "HISS": -0.45, "r²SCAN": -0.54}], "agreement": {"margin": 0.05, "all methods": {"on_each_member's_sign": {"agree": 2, "disagree": 0}, "on_each_pair's_order": {"agree": 1, "disagree": 0}}, "HISS against HSE06": {"on_each_member's_sign": {"agree": 2, "disagree": 0}, "on_each_pair's_order": {"agree": 1, "disagree": 0}, "mean_difference": 0.095, "mean_absolute_difference_as_percent_of_the_mean_size": 7.4, "mean_absolute_difference_in_changes_between_members_as_percent_of_their_mean_size": 7.4}, "r²SCAN against HSE06": {"on_each_member's_sign": {"agree": 2, "disagree": 0}, "on_each_pair's_order": {"agree": 1, "disagree": 0}, "mean_difference": 0.05, "mean_absolute_difference_as_percent_of_the_mean_size": 10.9, "mean_absolute_difference_in_changes_between_members_as_percent_of_their_mean_size": 10.9}}}]}